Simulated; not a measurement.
{"formula": "YTeS", "space_group": "Immm", "property": "relaxed structure and formation energy", "method": {"name": "r²SCAN+rVV10", "program": "dft"}, "notes": ["A learned potential took the relaxation's first steps, and DFT finished it. No distortion of lower symmetry was looked for, except any that an order of spins or orbitals brings, so the crystal may be unstable against one.", "The values with spin–orbit coupling rest on a further run, with no atom moved. All the others leave it out.", "The hull is built from a list of measured and predicted phases of these elements, in the same method. Most of those were relaxed by a learned potential and then loosely by DFT, which in a few left the potential's cell as it was.", "In our tests the cohesive energies of 22 transition metals missed by 0.4 eV per atom on average, and a compound carries its elements' errors in proportion.", "The states at the Fermi level are averaged over about 0.1 eV.", "The formation energy is relative to hcp Y (ferromagnetic in r²SCAN+rVV10, unlike the real metal; the moments lower that metal by about 40 meV per Y atom), trigonal Te and orthorhombic S₈.", "Our list of phases has no other structure of this formula, so none was compared."], "values": {"formation_energy_eV_per_atom": -1.783, "energy_above_hull_meV_per_atom": 46, "cohesive_energy_eV_per_atom": 5.09, "band_gap_eV": 0.0, "states_at_fermi_level_per_eV_per_atom": 0.13, "unenhanced_sommerfeld_coefficient_mJ_per_K2_per_mol_of_atoms": 0.3, "density_g_per_cm3": 5.28, "volume_Å3_per_atom": 26.08, "magnetic_order": "none", "formation_energy_with_spin_orbit_eV_per_atom": -1.779, "band_gap_with_spin_orbit_eV": 0.0, "states_at_fermi_level_with_spin_orbit_per_eV_per_atom": 0.13, "dimensions_of_bonding": 3, "is_polar": false, "nearest_neighbours_Å": {"Y–S": 2.66, "Te–Te": 2.79}, "neighbours": {"Y": "4 S (2 at 2.66 and 2 at 2.92 Å) and 4 Te at 3.31 Å", "Te": "2 Te at 2.79 and 2.87 Å (180° apart) and 4 Y at 3.31 Å", "S": "4 Y (2 at 2.66 and 2 at 2.92 Å)"}, "lowest_mixture_of_other_formulas": [{"formula": "Y2S3", "space_group": "Pnma", "share_of_atoms": 0.556, "formation_energy_eV_per_atom": -2.427, "structure_is_from": "the Materials Project"}, {"formula": "YTe3", "space_group": "Cmcm", "share_of_atoms": 0.444, "formation_energy_eV_per_atom": -1.081, "structure_is_from": "the Materials Project"}], "energy_above_that_mixture_meV_per_atom": 46}, "structure": {"cell": {"a": 4.083, "b": 5.659, "c": 13.545}, "sites": [["Y", "4i", 0, 0, 0.3392], ["Te", "4g", 0, 0.2463, 0], ["S", "4j", 0.5, 0, 0.2134]], "relaxed_in": "r²SCAN+rVV10", "before_relaxation": {"source": "a calculated one from the Alexandria database", "space_group": "Immm", "cell": {"a": 4.157, "b": 5.666, "c": 13.579}, "sites": [["Y", "4i", 0, 0, 0.3389], ["Te", "4g", 0, 0.2466, 0], ["S", "4j", 0.5, 0, 0.2145]]}}, "notes_on_the_results": {"notes": ["Through its 4 Te and 4 S, Y shares faces with 3 Y, edges with 6 Y, and corners with 2 Y.", "The Y₂S₃ in the mixture lies 10 meV per atom below a measured form, which is in space group P2_1/m (COD 4030479).", "No lower state came from starting with parallel spins. The first, coarse run had moments, which died in the relaxation.", "Its electrons could fill whole bands, but these overlap the next by at least 1.08 eV.", "With spin–orbit coupling it has no gap, as the last band that the electrons could fill and the next overlap by at least 0.96 eV. Without it there is none, as they overlap by at least 1.08 eV. The two overlaps come from different k-points, so a change in them needn't all be the coupling's."], "on_the_method": {"known_error": "On compounds with a large volume per atom in our tests, it missed measured formation enthalpies by 0.06 eV per atom and volumes by 1.7% on average. Its competing phases and elements may have used any of our builds. Put on one zero, their energies agreed within 0.13 meV per atom in nine of ten, but about one magnetic run in fifty ended in another state."}}, "run_times": {"relaxation_and_ground_state": ["The learned potential PET-MAD, first guess at the structure, which DFT may not use (6 atoms): 10 s on 4 vCPUs (AMD EPYC).", "r²SCAN+rVV10 single point, 5 runs (6 atoms): from 7 s (240 k-points, light settings) to 14 s (560 k-points) on 4 vCPUs (AMD EPYC), summing to 51 s.", "r²SCAN+rVV10 relaxation, 3 runs (6 atoms): from 10 s (240 k-points, spin-polarised, 6 steps) to 12 s (560 k-points, 5 steps) on 16 vCPUs (AMD EPYC), summing to 34 s.", "r²SCAN+rVV10 single point with band energies (6 atoms, 320 k-points, bands at 233 k-points): 12 s on 16 vCPUs (AMD EPYC).", "r²SCAN+rVV10 single point with density of states (6 atoms, 135 k-points, 1,080-point k-mesh for the density of states): 10 s on 16 vCPUs (AMD EPYC).", "r²SCAN+rVV10+SOC single point with density of states (6 atoms, 135 k-points, 1,080-point k-mesh for the density of states): 44 s on 16 vCPUs (AMD EPYC).", "r²SCAN+rVV10+SOC single point with band energies (6 atoms, 135 k-points, bands at 11 k-points): 8 s on 16 vCPUs (AMD EPYC).", "Together these used 33 vCPU-minutes."]}}